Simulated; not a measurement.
{"formula": "CaO", "space_group": "Fm-3m", "property": "point defect", "of": {"defect": "S on O's site"}, "method": {"name": "DD-RSH-CAM supercell at one k-point, with the atoms held where r²SCAN left them after a search in PBEsol, and corrected for its size", "program": "VASP 6.6.1, with our DFT code for the band gap and the permittivities, and pydefect 0.10.1 for the correction", "known_error": "This sort of defect wasn't checked systematically, but donors' levels deeper than 0.1 eV were 0.4 eV from measured ones on average, and anion vacancies' 0.2 eV."}, "notes": ["VASP then ran DD-RSH-CAM on four of the defect's structures and on the perfect cell, with the atoms held. Those are the states that were stable in r²SCAN or might become so, and the hybrid hasn't tested any other charge. The valence-band top is the perfect cell's highest level, moved by r²SCAN's step from its k-point to the true top, and the gap of 7.1 eV is DD-RSH-CAM's by our DFT code. DD-RSH-CAM's share of exact exchange falls from 100% at short range to 28% at long range, which is the inverse of the crystal's electronic permittivity, and is half way between at 0.3 Å.", "An electron that might trap itself beside it wasn't sought. Only the nearest neighbours are listed, so longer bonds may be left out.", "The remaining notes are on the crystal's structure and ground state.", "The gap in r²SCAN is typically 20 to 30% too narrow, by our tests."], "caution": "Some of these results are doubtful; see the notes after them.", "structure": {"cell": {"a": 4.795}, "sites": [["Ca", "4a", 0, 0, 0], ["O", "4b", 0.5, 0.5, 0.5]], "relaxed_in": "r²SCAN", "starting_structure": "a measured one from the Crystallography Open Database"}, "values": {"host_band_gap_eV": 7.06, "stable_charges": [2, 0], "transition_levels": [{"charges": "+2/0", "above_valence_band_eV": 1.28, "below_conduction_band_eV": 5.79}]}, "ground_state": {"method": "r²SCAN", "program": "our DFT code", "energy_above_hull_meV_per_atom": 0, "magnetic_order": "none"}, "notes_on_the_results": {"notes": ["Charges from +2 to −2 were calculated, in a supercell of 54 atoms whose images lie 10.2 Å apart. There, at one mean-value k-point, away from Γ, VASP relaxed 14 defect structures with PBEsol, and then, with r²SCAN, the best at each charge that the defect held. A relaxation stops, often at its first step in the second functional, once it is predicted to gain under 4 meV more in the first or 8 meV in the second, and that gain is counted. One that runs out of steps may have up to 50 meV left. The size correction (after Kumagai and Oba) uses a static permittivity of 14.0.", "As the Fermi level rises through the gap, the defect's charge goes from +2 to 0. (+2/0) lies 1.28 eV above the valence-band top and 5.79 eV below the conduction-band bottom. It takes more than one electron at once (negative U), and there the charge +1 lies 0.26 eV higher. No negative state was found to be stable in the gap.", "Counting from the valence-band top, the study from r²SCAN's energies, in HSE06's gap of 5.3 eV, has (+1/0) at 0.52 eV. That puts (+1/0) 4.79 eV below HSE06's conduction-band bottom. That study's energy at a charge of +1 isn't plain r²SCAN's, whose self-interaction tends to spread a carrier. The trapped hole's energy is taken from its orbital, as calculated in the same structure without that carrier.", "At a charge of 0, it has 6 Ca at 2.57 Å, where O had 6 Ca at 2.40 Å. At a charge of +2, it has 1 O at 1.73 Å and 2 Ca at 2.50 Å, where O had 6 Ca at 2.40 Å, and lies 0.5 Å off the site, and one O atom has moved 1.2 Å towards the defect's site.", "At a charge of +2, DD-RSH-CAM leaves a force of 0.9 eV/Å, net of any in the perfect cell, on an atom, so that state might gain up to some tenths of an eV by relaxing. With self-interaction taken out, the study in r²SCAN traps a hole 0.52 eV from the valence-band top, at a charge of +1. Methods can differ by half an eV or more on such a carrier, even on one structure.", "In the study in r²SCAN, the last hole at a charge of +2 is bound hardly more deeply, if at all, than one that traps itself in the perfect crystal, which gains 0.18 eV with its self-interaction avoided. So it may belong or pass to the host, and that charge may not be stable. In our tests on nine oxides of Zn, Cd or main-group metals, DD-RSH-CAM's gap was always wider than the measured one, by 0.7 eV on average. So this gap may be too wide, and levels may lie nearer one edge or both than is given."]}, "run_times": {"this_property": ["Our DFT code, r²SCAN DFPT permittivity and Born charges with their ground state (2 atoms, 7×7×7 k-mesh, 7×7×7 k-mesh for the density and further k-points of its own for the field's response): 5 s on 4 vCPUs (AMD EPYC).", "Our DFT code, RPA@r²SCAN dielectric matrix at one q-point with its ground state (2 atoms, 16 k-points, 247 empty bands, 150 eV screening cutoff): 2 s on 4 vCPUs (AMD EPYC).", "Our DFT code, DD-RSH-CAM single point (2 atoms, 6×6×6 k-mesh): 3 s on 16 vCPUs (Intel Xeon).", "Our DFT code, r²SCAN single point (2 atoms, 7×7×7 k-mesh): 4 s on 4 vCPUs (Intel Xeon).", "Our DFT code, HSE06 single point (2 atoms, 6×6×6 k-mesh): 2 s on 16 vCPUs (Intel Xeon).", "Our DFT code, r²SCAN single point with band energies (2 atoms, 9×9×9 k-mesh, bands at 4 k-points): 4 s on 4 vCPUs (Intel Xeon).", "Our DFT code, r²SCAN DFPT Γ-point phonons, permittivity and Born charges with their ground state (2 atoms, 7×7×7 k-mesh, 7×7×7 k-mesh for the density and further k-points of its own for the field's response): 7 s on 4 vCPUs (Intel Xeon).", "pydefect, finite-size charge corrections, 21 runs: 2 to 3 s each on 4 vCPUs, summing to 52 s.", "Its runs, timed or not, include those on the perfect crystal, and the semilocal search for the defect's structures."]}}